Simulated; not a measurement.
{"formula": "YMgNi4Sn2", "space_group": "R-3m", "property": "electric field gradients and quadrupole couplings", "method": {"name": "r²SCAN", "program": "our DFT code", "known_error": "In our tests on 74 crystals, 83 quadrupole couplings of various elements lay typically 10% from the measured ones, and within 25% four times in five, though small ones can be far off."}, "notes": ["The gradients are for atoms at rest. Vzz is the tensor's principal value of largest size. A coupling is the size of eQVzz/h, for the isotope's tabulated quadrupole moment Q (Stone, IAEA, INDC(NDS)-0833, 2021). A site's number counts its element's sites in the structure's order.", "Spin–orbit coupling is left out, which can move the gradients at and beside Sn. In our tests it moved some heavy elements' by next to nothing, and Bi's in Bi₂Se₃ by over half."], "caution": "Some of these results are doubtful; see the notes after them.", "values": {"sites": {"Y": {"Vzz_1e21_V_per_m2": -3.97, "asymmetry": 0.0}, "Mg": {"Vzz_1e21_V_per_m2": -0.38, "asymmetry": 0.0, "Vzz_axis": "along c (towards a neighbouring Ni)", "isotope": "25Mg", "quadrupole_coupling_size_MHz": 1.82, "highest_NQR_line_MHz": 0.546}, "Ni1": {"Vzz_1e21_V_per_m2": 0.32, "asymmetry": 0.0, "isotope": "61Ni", "quadrupole_coupling_size_MHz": 1.27, "highest_NQR_line_MHz": 0.634}, "Ni2": {"Vzz_1e21_V_per_m2": 0.68, "asymmetry": 0.0, "isotope": "61Ni", "quadrupole_coupling_size_MHz": 2.66, "highest_NQR_line_MHz": 1.33}, "Sn": {"Vzz_1e21_V_per_m2": 10.2, "asymmetry": 0.0}}}, "structure": {"cell": {"a": 4.309, "c": 23.898}, "sites": [["Y", "3a", 0, 0, 0], ["Mg", "3b", 0, 0, 0.5], ["Ni", "6c", 0, 0, 0.1277], ["Ni", "6c", 0, 0, 0.3975], ["Sn", "6c", 0, 0, 0.2435]], "relaxed_in": "r²SCAN", "starting_structure": "a calculated one from the Alexandria database"}, "ground_state": {"method": "r²SCAN", "program": "our DFT code", "energy_above_hull_meV_per_atom": 80, "magnetic_order": "none"}, "notes_on_the_results": {"notes": ["The gradient at Ni1 and Ni2 is less sure than the known error says. In our repeats of gradients over 0.3 × 10²¹ V/m² that passed our other checks, our DFT code's and VASP's sizes differed by over a quarter at 17 of 48 sites of Ni and 12 of 44 of Ir, against 4% of all others.", "At Y, Ni1, Ni2 and Sn, a coarser mesh of k-points may change the gradient by up to a quarter, or by 0.04 × 10²¹ V/m² where it is small."]}, "run_times": {"this_property": ["Our DFT code, r²SCAN single point with electric field gradients, 2 runs (8 atoms): 14 s (1,728 k-points) and 20 s (3,200 k-points) on 16 vCPUs (AMD EPYC)."]}}